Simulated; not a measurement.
{"formula": "Sr3InAs3", "space_group": "Pnma", "property": "band gap", "method": {"name": "HSE06, without phonons or spin–orbit coupling, but for the values that name the coupling", "program": "dft", "known_error": "In our tests on 150 semiconductors to which it gave 1 to 4 eV, HSE06 missed the measured gap by 0.3 eV on average, and was up to about 1 eV too narrow in ionic ones."}, "notes": ["In our tests on 16 gaps under 4 eV, HSE06 with the coupling was 0.2 eV narrower than measured on average, and it can be 1 eV narrower in an ionic crystal."], "caution": "The crystal's structure or ground state is in some doubt; see the notes after the results.", "values": {"band_gap_eV": 1.15, "gap_type": "direct", "valence_top_at": "Γ", "conduction_bottom_at": "Γ", "least_direct_gap_eV": 1.15, "band_gap_with_spin_orbit_eV": 1.08}, "structure": {"cell": {"a": 13.039, "b": 4.442, "c": 14.126}, "sites": [["Sr", "4c", 0.0689, 0.25, 0.1069], ["Sr", "4c", 0.2733, 0.25, 0.2901], ["Sr", "4c", 0.3536, 0.25, 0.0014], ["In", "4c", 0.0562, 0.25, 0.7014], ["As", "4c", 0.0462, 0.25, 0.3562], ["As", "4c", 0.1008, 0.25, 0.8873], ["As", "4c", 0.2468, 0.25, 0.6253]], "relaxed_in": "r²SCAN+rVV10", "starting_structure": "a calculated one from the Alexandria database"}, "ground_state": {"method": "r²SCAN+rVV10", "program": "dft", "energy_above_hull_meV_per_atom": 0, "band_gap_eV": 0.88, "magnetic_order": "none"}, "notes_on_the_results": {"notes": ["The gap with spin–orbit coupling is HSE06's, less the 0.07 eV that the coupling takes from the gap in r²SCAN on this structure.", "The remaining notes are on the crystal's structure and ground state.", "Learned potentials relaxed some other structures of this formula and put them higher, and DFT didn't calculate them, so one may still be lower."]}, "run_times": {"this_property": ["HSE06 single point with band energies (28 atoms, 10 k-points, bands at 2 k-points): 35 s on 32 vCPUs (AMD EPYC).", "r²SCAN single point (28 atoms, 12 k-points): 26 s on 4 vCPUs (AMD EPYC).", "r²SCAN single point (28 atoms, 48 k-points): 21 s on 16 vCPUs (AMD EPYC).", "r²SCAN single point with band energies, 2 runs (28 atoms, 32 k-points): 14 s (bands at 4 k-points) and 51 s (bands at 66 k-points) on 16 vCPUs (AMD EPYC).", "r²SCAN+SOC single point with band energies (28 atoms, 20 k-points, with a search for the band edges over many further k-points): 41 s on 16 vCPUs (AMD EPYC).", "Together these used 54 vCPU-minutes.", "Of these, the runs added for a study of the band edges with spin–orbit coupling (methods run: r²SCAN, r²SCAN+SOC) used 36 vCPU-minutes.", "A calculation may also rest on runs that weren't added for it."]}}